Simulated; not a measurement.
{"formula": "La4IrPd", "space_group": "P2_1/m", "property": "plasma frequency and Fermi velocity", "method": {"name": "r²SCAN", "program": "The DFT code and BoltzTraP2 26.3.1", "known_error": "In our tests on 28 metals, its plasma frequencies missed the measured ones by 13% in the median and were mostly too high, most of all in the magnets Fe and FeSn, at 1.7 and 2.6 times the measured."}, "notes": ["BoltzTraP2 interpolated the bands from 3202 irreducible k-points. The sums over the Fermi surface are at 300 K, without spin–orbit coupling. The plasma frequency is Drude's, unscreened. All electrons are taken to have one mean free path λ, which isn't calculated. Correlations that make electrons heavier are left out."], "structure": {"cell": {"a": 6.607, "b": 7.081, "c": 8.05, "beta": 107.97}, "sites": [["La", "2e", 0.0593, 0.25, 0.3954], ["La", "2e", 0.0622, 0.25, 0.8836], ["La", "4f", 0.4949, 0.0022, 0.2607], ["Ir", "2e", 0.7459, 0.25, 0.5617], ["Pd", "2e", 0.7297, 0.25, 0.0573]], "relaxed_in": "r²SCAN", "starting_structure": "a calculated one from the Alexandria database"}, "values": {"plasma_frequency_eV": 3.05, "rms_fermi_velocity_1e5_m_per_s": 3.22, "resistivity_times_mean_free_path_1e-16_ohm_m2": 18.3, "lowest_plasma_frequency_eV": 2.69, "highest_plasma_frequency_eV": 3.39, "resistivity_times_mean_free_path_along_best_axis_1e-16_ohm_m2": 15.0, "resistivity_times_mean_free_path_along_worst_axis_1e-16_ohm_m2": 22.1}, "ground_state": {"method": "r²SCAN", "program": "dft", "energy_above_hull_meV_per_atom": 35, "magnetic_order": "none"}, "notes_on_the_results": {"notes": ["The plasma frequency is 3.39 eV at 5° from the normal to the ab plane, 3.04 at 5° from a and 2.69 along b, with a root mean square of 3.05. On their own k-mesh, these sums have 1.02 states per eV and atom at the Fermi level.", "The resistivity times λ is 15.0 × 10⁻¹⁶ Ω m² at 7° from c, 19.1 at 7° from the normal to the bc plane and 22.1 along b, with a harmonic mean of 18.3."]}, "run_times": {"this_property": ["r²SCAN single point with band energies, 12 runs (12 atoms, 120 k-points): from 19 s (bands at 66 k-points) to 76 s (bands at 1,067 k-points) on 16 vCPUs (AMD EPYC), summing to 9.2 min.", "BoltzTraP2, band interpolation and Boltzmann transport, 4 runs (12 atoms, 11 bands): from 3 s (66 irreducible k-points) to 7 s (1,243 irreducible k-points) on 4 vCPUs (Intel Xeon), summing to 16 s.", "BoltzTraP2, band interpolation and Boltzmann transport (12 atoms, 11 bands, 3,202 irreducible k-points): 48 s on 32 vCPUs (AMD EPYC).", "Together these used 2.9 vCPU-hours."]}}